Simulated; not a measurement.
{"formula": "Mn2AuGe2", "space_group": "Pmma", "property": "magnetocrystalline anisotropy and orbital moments", "method": {"name": "r²SCAN with spin–orbit coupling, in the projected form, by second variation, summed by tetrahedra, without the spins' canting", "program": "dft", "known_error": "On 20 ferromagnetic metals in our tests, given their measured structures and orders, it had the measured easy direction for 16 and the anisotropy constant within a factor of two for 10, but another order can reverse its sign. r²SCAN has no unique form for spins that can tilt. On 60 random magnets with small cells, in the DFT code but with smearing, older PAW data and coarser k-meshes, the spin–orbit part in its multicollinear form, which we trust less, differed from the projected form's by a median of 21%, and had the other sign for 6."}, "notes": ["The anisotropy field is 2K/M, the magnetic hardness is √(K/μ₀M²), and the bound on the energy product is for a coercivity as large as that field.", "With so heavy an element, second variation can be a third off a self-consistent result.", "The anisotropy is for 0 K, and includes the dipolar energy. We haven't tested the orbital moments against measurements.", "The remaining notes are on the crystal's structure and ground state.", "r²SCAN can give a metal moments that are too large, or that the real one lacks, and can choose the wrong order.", "r²SCAN's large moments on Mn made several metals' volumes over 5% too large in our tests."], "caution": "The crystal's structure or ground state is in some doubt; see the notes after the results.", "values": {"anisotropy_constant_MJ_per_m3": 0.77, "anisotropy_energy_meV_per_magnetic_atom": 0.2, "easy_axis": "c", "hard_axis": "a", "direction_is_clear_of_the_k_point_error": true, "anisotropy_field_T": 4.3, "magnetic_hardness_parameter": 2.21, "bound_on_the_energy_product_kJ_per_m3": 39, "spin_magnetisation_T": 0.45, "orbital_moments_μB": {"spins along c": {"Mn1": 0.02, "Mn2": -0.007}, "spins along b": {"Mn1": 0.01, "Mn2": 0.008}}}, "structure": {"cell": {"a": 5.356, "b": 4.19, "c": 7.284}, "sites": [["Mn", "2a", 0, 0, 0], ["Mn", "2e", 0.25, 0, 0.3275], ["Au", "2d", 0, 0.5, 0.5], ["Ge", "2e", 0.25, 0, 0.6978], ["Ge", "2f", 0.25, 0.5, 0.0953]], "relaxed_in": "r²SCAN", "starting_structure": "a calculated one from the Open Quantum Materials Database"}, "ground_state": {"method": "r²SCAN", "program": "dft", "energy_above_hull_meV_per_atom": 132, "magnetic_order": "ferrimagnetic"}, "notes_on_the_results": {"notes": ["In the calculated order, spins are parallel out to 2.68 Å, and opposed in half of the Mn1–Mn2 pairs at 2.74 Å and in all of the Mn2–Mn2 pairs at 3.67 Å. An element's sites are numbered as they come in the structure. The real crystal's pattern can be another.", "Spin–orbit coupling is added to the collinear state by second variation. In r²SCAN the spin moments within atomic spheres are Mn1 3.21; Mn2 3.69 and −3.73; Ge1 0.01 and −0.08; Ge2 −0.05 and −0.11 μB.", "The easiest direction is c. Spins along b cost 0.196 meV per magnetic atom more, and along a, the hardest, 0.324. The barrier between the first two is K = 0.77 MJ/m³, to within about 0.06 from the k-points and how they are summed.", "In meV per magnetic atom, the energy along b less that along c is made of +0.222 from spin–orbit coupling in second variation with smearing, +0.012 from removing the smearing and −0.037 from the dipolar fields between the atoms (without a sample's shape). Half the change in each element's spin–orbit energy is Mn −0.061, Au +0.265, Ge +0.005. That splits what two elements cause together equally between them, and would add up to the first part if second order were exact.", "Orbital moments are means over a site's atoms, projected on orthogonalised (Löwdin) atomic orbitals, in second variation, and positive where parallel to the atom's spin.", "The dipolar part is summed over the spin density of the run without spin–orbit coupling. It leaves out each atom's field on itself, taking an atom to be all the points that lie nearest to it. With touching spheres as the atoms, it would be −0.038 meV per magnetic atom, in place of −0.037.", "In its projected form, r²SCAN sees the spin density only along the direction that is being tested, so a tilt of the spins away from that direction has no exchange field. Symmetry lets the spins cant when they lie along some of these directions. The projected form leaves out the energy of that canting, which can exceed the whole anisotropy, and reverse its sign.", "The finest k-mesh has 8,505 points. The directions' energies are summed on it by tetrahedra, which have no smearing but converge more slowly with the k-mesh. The density, the spin and orbital moments and the elements' shares have a Gaussian smearing of 0.1 eV. The PAW data and the cutoff, of 528 eV, are the defaults of the DFT code.", "The remaining notes are on the crystal's structure and ground state.", "In its magnetic order, a distortion shifts atoms by up to 0.03 Å, which is averaged out in the structure that is given."]}, "run_times": {"this_property": ["r²SCAN single point (10 atoms, 315 k-points, spin-polarised): 51 s on 8 vCPUs (Intel Xeon).", "NumPy and SciPy, dipolar sum over the spin density: 14 s on 8 vCPUs (Intel Xeon).", "r²SCAN single point with force-theorem magnetic anisotropy, continued from the converged state, 2 runs (10 atoms, 315 k-points, spin-polarised): 7.0 min (2,520-point k-mesh for the non-self-consistent bands) and 13 min (8,505-point k-mesh for the non-self-consistent bands) on 8 vCPUs (Intel Xeon).", "Together these used 2.8 vCPU-hours."]}}